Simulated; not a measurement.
{"formula": "BaCaMgSbP", "space_group": "Cmc2_1", "property": "point defect", "of": {"defect": "Li on Mg's site"}, "method": {"name": "DD-RSH-CAM supercell at one k-point, with the atoms held where r²SCAN+rVV10 left them after a search in PBEsol, and corrected for its size", "program": "VASP 6.6.1, with our DFT code for the band gap and the permittivities, and pydefect 0.10.1 for the correction", "known_error": "Four deep acceptors' levels were 0.4 to 1.2 eV deeper than measured."}, "notes": ["Charges from +1 to −1 were calculated, in a supercell of 50 atoms whose images lie 11.8 Å apart. There, at one mean-value k-point, away from Γ, VASP relaxed ten defect structures with PBEsol, and then, with r²SCAN+rVV10, the best at each charge that the defect held. A relaxation stops, often at its first step in the second functional, once it is predicted to gain under 4 meV more in the first or 8 meV in the second, and that gain is counted. One that runs out of steps may have up to 50 meV left. The size correction (after Kumagai and Oba) uses a static permittivity of 13.8 to 16.6 by axis.", "Only the nearest neighbours are listed, so longer bonds may be left out.", "A shallow level's depth isn't the hybrid's own, since the model takes its mass and permittivity from the study in r²SCAN.", "The remaining notes are on the crystal's structure and ground state.", "Without spin–orbit coupling, a narrow gap in r²SCAN+rVV10 of a compound of Sb, Te, Hg or Tl can be too wide as well as too narrow."], "caution": "Some of these results are doubtful; see the notes after them.", "values": {"host_band_gap_eV": 1.42, "stable_charges": [0, -1], "transition_levels": [{"charges": "0/-1", "above_valence_band_eV": 0.04, "below_conduction_band_eV": 1.39, "kind": "shallow acceptor"}]}, "structure": {"cell": {"a": 4.514, "b": 17.364, "c": 7.668}, "sites": [["Ba", "4a", 0, 0.2166, 0], ["Ca", "4a", 0, 0.0333, 0.3654], ["Mg", "4a", 0, 0.4073, 0.1951], ["Sb", "4a", 0, 0.4344, 0.5741], ["P", "4a", 0, 0.1574, 0.6087]], "relaxed_in": "r²SCAN+rVV10", "starting_structure": "a calculated one from the Open Quantum Materials Database"}, "ground_state": {"method": "r²SCAN+rVV10", "program": "our DFT code", "energy_above_hull_meV_per_atom": 21, "magnetic_order": "none"}, "notes_on_the_results": {"notes": ["VASP then ran DD-RSH-CAM on two of the defect's structures and on the perfect cell, with the atoms held. Those are the states that were stable in r²SCAN or might become so, and the hybrid hasn't tested any other charge. The valence-band top is the perfect cell's highest level, moved by r²SCAN's step from its k-point to the true top, and the gap of 1.4 eV is DD-RSH-CAM's by our DFT code. These values leave out spin–orbit coupling, which narrows the ground state's gap by 0.08 eV. DD-RSH-CAM's share of exact exchange falls from 100% at short range to 12% at long range, which is the inverse of the crystal's electronic permittivity, and is half way between at 0.4 Å.", "As the Fermi level rises through the gap, the defect's charge goes from 0 to −1. (0/−1) is shallow: no deeper state of its hole was found, and a hydrogen-like model with a calculated band mass of 0.6 free-electron masses binds it by roughly 0.035 eV. No positive state was found to be stable in the gap.", "Counting from the valence-band top, the study from r²SCAN+rVV10's energies, in HSE06's gap of 1.3 eV, has (0/−1) shallow, about 0.035 eV from the valence-band top by a hydrogen-like model.", "At a charge of −1, it has 2 P at 2.63 Å and 2 Sb at 2.94 to 2.98 Å, where Mg had 2 P at 2.61 Å and 2 Sb at 2.90 to 2.94 Å.", "In DD-RSH-CAM some of the charge is in a band at a charge of 0, so that state is left out.", "These further numbers aren't settled. A state at a charge of 0 isn't counted, since some of the charge is in a band. If it is counted, then by DD-RSH-CAM's own states, at 0 and −1, (0/−1) lies 0.21 eV above the valence-band top. The energy of so spread a hole depends on the cell. At its one k-point, the perfect crystal's highest filled level lies 0.15 eV below the valence-band top, and the hole gains up to 0.19 eV by exchange with itself."]}, "run_times": {"this_property": ["Our DFT code, r²SCAN DFPT permittivity and Born charges with their ground state (10 atoms, 80 k-points, 270-point k-mesh for the density and further k-points of its own for the field's response): 75 s on 16 vCPUs (AMD EPYC).", "Our DFT code, RPA@r²SCAN dielectric matrix at one q-point with its ground state (10 atoms, 3 k-points, 1,254 empty bands, 150 eV screening cutoff): 55 s on 16 vCPUs (Intel Xeon).", "Our DFT code, DD-RSH-CAM single point (10 atoms, 48 k-points): 2.7 min on 16 vCPUs (Intel Xeon).", "Our DFT code, DD-RSH-CAM's screened stand-in single point with band energies (10 atoms, 48 k-points, bands at 1 k-point): 2.1 min on 16 vCPUs (Intel Xeon).", "Our DFT code, r²SCAN single point, 2 runs (10 atoms): 9 s (36 k-points) and 18 s (160 k-points) on 4 vCPUs (AMD EPYC).", "Our DFT code, r²SCAN single point with band energies, 2 runs (10 atoms, 36 k-points): 15 s (bands at 17 k-points) and 26 s (bands at 62 k-points) on 4 vCPUs (AMD EPYC).", "Our DFT code, HSE06 single point with band energies (10 atoms, 48 k-points, bands at 1 k-point): 1.9 min on 16 vCPUs (Intel Xeon).", "Our DFT code, r²SCAN single point with band energies (10 atoms, 80 k-points, bands at 4 k-points): 23 s on 4 vCPUs (Intel Xeon).", "Our DFT code, r²SCAN DFPT Γ-point phonons, permittivity and Born charges with their ground state (10 atoms, 80 k-points, 270-point k-mesh for the density and further k-points of its own for the field's response): 2.5 min on 16 vCPUs (Intel Xeon).", "pydefect, finite-size charge corrections, 10 runs: 1 to 3 s each on 4 vCPUs (AMD EPYC), summing to 21 s.", "Its runs, timed or not, include those on the perfect crystal, and the semilocal search for the defect's structures."]}}